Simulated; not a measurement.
{"title": "HF replacing Cl on (*Si)₂(*SiCl)SiCl, on Si(100)-(2×1), with one Cl on each dimer atom", "sort": "exchange of an end group", "process": "chemical etching, by neutral molecules or atoms in a vacuum, with no ions, light or solvent", "equation": "(*Si)₂(*SiCl)SiCl + HF(g) → (*Si)₂(*SiCl)SiF + HCl(g)", "notation": "A star marks an atom that is bound to the rest of the solid, a dot a dangling bond, and (g) one molecule or atom in the gas.", "surface": "Si(100)-(2×1), with one Cl on each dimer atom.", "molecules": ["HF, hydrogen fluoride"], "series": [{"series": "A molecule breaks one of a surface atom's bonds (the proton's relay: none; the surface: Si(100)-(2×1), with one Cl on each dimer atom; the site: 1; the bond: to Cl; the atom's end groups: Cl; the atom's bonds to the solid: 3)", "what_changes": "the etchant", "here": "HF"}, {"series": "A molecule breaks one of a surface atom's bonds (the etchant: HF; the proton's relay: none; the atom's end groups: Cl; the atom's bonds to the solid: 3; the kind of bond: an end group's)", "what_changes": "the surface and its site", "here": "Si(100)-(2×1), with one Cl on each dimer atom; site 1; (*Si)₂(*SiCl)SiCl; bond to Cl"}], "method": {"slab": "The slab was cut from the bulk crystal, with 7 atomic layers and an H-capped back. The lowest 2 layers and their H are held. For this record DFT relaxed all but the 32 held atoms of the slab's 80 (Si₅₆H₁₆Cl₈), in a periodic cell of 10.87 by 10.87 Å at 90° (1.18 nm²) that is 27.5 Å high. The cell's sides and the held atoms' places were set beforehand, with our DFT code, another plane-wave PAW code.", "dft": "Plane-wave PAW DFT in VASP 6.6.1, with a cutoff of 500 eV, a 2×2 mesh of k-points shifted from Γ by 0.5 and 0.5 of a step, Gaussian smearing of 0.01 eV and a dipole correction. Each gas is one molecule in a box, at the same cutoff. The PAW datasets are VASP's Cl_h, F_GW_new, H_GW and Si, whose projectors are applied in real space on slabs. Structures were converged on r²SCAN+rVV10's own forces, to 0.03 eV/Å unless a doubt says otherwise, by our optimiser, in which a learned potential only chooses the next point. Each energy is then a single point from a fresh start, with its total moment held at a whole number. Where a closed shell on a slab had orbitals that polarise easily, or a narrow gap, a start with opposed moments was tried too, and a triplet if that won, if the gap was narrow or, in r²SCAN+rVV10, if one atom had filled and empty levels close together. A molecule with a small gap was tried at other total moments. Other methods began from r²SCAN+rVV10's moments, and on a slab kept an open shell's total. The lowest state is given, and that search can miss a lower one. The values in HSE06-D3(BJ), rev-vdW-DF2 and RPBE are such single points on r²SCAN+rVV10's structures, and not those methods' own minima or saddles. RPBE has no dispersion term, so can put a state that dispersion binds, as it does a large adsorbed molecule, far too high. Short launches in RPBE start each run, seed its spins, and print the charges of r²SCAN+rVV10's orbitals, which they then hold still. Their energies and forces, of which VASP can warn, aren't used. HSE06's exact exchange is on VASP's coarser grid (PRECFOCK = Fast), which by an estimate puts about 1% of such cases off by 0.02 to 0.05 eV, or over 10% of a small value.", "search": "Paths were searched with the potential PET-MAD (PET-MAD-S 1.6, learned from r²SCAN without spin), with D3(BJ) added. From 1 choice of reacting atoms it relaxed 111 poses with the bonds half made, tried to climb from 16 of them to saddles, and drove the bonds from 10 other starts, and found 26 paths, repeats included. 4 of the lowest paths were then tried in DFT. The record gives one that runs downhill from the gas if there is one, and otherwise the lowest, preferring those without side reactions. Each saddle has a negative curvature in DFT, and was followed down on both sides. A lower path, or another reaction altogether, may exist. Any barrier between the gas and the path's start wasn't searched for in DFT. Beside those counts, a second search from 35 new starts, with another learned potential, offered DFT two further paths. The path that is given came from it. The lowest product was also sought by a second search, from new starts.", "clusters": "A value “on a cluster” is the slab's in HSE06-D3(BJ), plus the named method's less HSE06-D3(BJ)'s on H10ClFSi4, which is cut from each structure around the reacting atoms, with H on its 9 cut bonds. A gas is its own cluster. Those runs are PySCF's, all-electron and scalar-relativistic (X2C), with density fitting and no counterpoise correction. The functionals are in x2c-TZVPPall with added diffuse functions, and the VV10 and rVV10 terms are evaluated on densities that were converged without them. CCSD(T) is on restricted Hartree–Fock orbitals in x2c-TZVPPall, with a frozen core, and without the empty natural orbitals that MP2 and HSE06 hardly fill. MP2 adds those orbitals and the step to x2c-QZVPPall with diffuse functions, without extrapolating. Whatever the cluster leaves out, such as most of a molecule's binding by dispersion, stays the hybrid's. As a test of the cut, the change from r²SCAN+rVV10 to HSE06-D3(BJ) in the barrier differs by 0.01 eV between cluster and slab, or 1% of that value. In six steps of deposition, ωB97M-V's values on a cluster lay a mean 0.07 eV (6%) from its values on the whole slab in our DFT code, mostly binding more, and 0.19 eV (25%) for one adsorption.", "zero_point_terms": "They are harmonic, from the vibrations of 7 atoms at and around the reacting bonds, with all the others held. DFT's are from central differences of 0.03 Å, which soften the turning of an X–H, so that a free H₂'s or HF's reads up to about 200i cm⁻¹. "}, "known_errors": ["Where 17 saddles from the same search were set against experiments, mostly for small molecules on silicon and metals, r²SCAN+rVV10's energy from the gas was off by 0.38 eV on average (70% of their mean size), and too low in 16. Against seven measured activation energies of eliminations from silanes, halodisilanes and germanes in the gas, r²SCAN+rVV10 with zero-point terms was off by 0.18 eV on average (8%), and missed our mark on the changes between like reactions (0.28 eV off, or about 100% of their mean size). On those molecules ωB97M-V (7%) and CCSD(T) (5%) met our marks. The highest step of one atom's removal didn't predict the measured activation energies of eight whole etches of Si and SiO₂, and missed our mark. Three of those, all by halogens or their atoms, had a stage for which no path to a stable product was found, and the other five were off by 0.8 eV on average (about 80%). These checks, and any counts of repeated searches, are from calculations in our DFT code, another code. The quickest 26 of 28 steps that were searched afresh in both codes had the same sort of outcome, though in one a search found only a part of the path. Their r²SCAN+rVV10 barriers and other energies differed by a mean 0.018 eV (under 2%), and by at most 0.05 eV but for two reaction energies (0.13 and 0.28 eV), whose searches probably found different products. The other 2 weren't compared.", "In a random 44 steps with a whole barrier, a harder search from another seed moved that by a mean 0.04 eV (3%), and lowered no highest saddle by over 0.05 eV, but in two it found only a barrier 0.3 or 0.5 eV (5 or 48%) higher. Of eight with a partial or stray path, it lowered one by 1.05 eV (75% of those barriers' mean). Of 11 with no barrier, it gave a saddle in one. ", "Energies are electronic ones, extrapolated to no smearing, with no zero-point, thermal or entropy terms and no spin–orbit coupling. They hold for this slab and coverage, and the slab's size wasn't varied for this case."], "reacting_bonds": {"mechanism_searched": "The reacting Si atom gains F, and the Cl atom from which it parts gains H.", "site_and_mechanism": "directly", "bonds_to_form": ["Si49–F81", "Cl73–H82"], "bonds_to_break": ["F81–H82", "Si49–Cl73"]}, "outcome": "One saddle was found on the path.", "values": [{"quantity": "barrier"}, {"quantity": "saddle's energy from the gas", "definition": "The energy of the saddle less that of the reactants apart. It's negative where the saddle lies below the gas's level.", "eV": {"r²SCAN+rVV10": 0.88, "CCSD(T) on a cluster": 1.27, "HSE06-D3(BJ)": 1.1, "rev-vdW-DF2": 0.81, "RPBE": 1.25, "ωB97M-V on a cluster": 1.11}, "agreement": "The slab's 3 methods with dispersion agree on the sign, and span 0.29 eV, or 33% of r²SCAN+rVV10's value. RPBE, without dispersion, has the same sign as r²SCAN+rVV10.", "zero_point_term_to_add_eV": {"r²SCAN+rVV10": -0.05}}, {"quantity": "reverse barrier"}, {"quantity": "adsorption energy"}, {"quantity": "reaction energy", "definition": "The energy of the products apart less that of the reactants apart. It's negative where the step releases energy. The surface after was relaxed from this path's end, and may not be in its lowest form.", "eV": {"CCSD(T) on a cluster": -0.12, "HSE06-D3(BJ)": -0.02, "rev-vdW-DF2": -0.11, "RPBE": -0.29, "ωB97M-V on a cluster": -0.11}, "zero_point_term_to_add_eV": {"r²SCAN+rVV10": -0.04}}, {"quantity": "reaction energy before anything leaves", "definition": "The energy of the path's end less that of the reactants apart.", "eV": {"r²SCAN+rVV10": -0.34, "CCSD(T) on a cluster": -0.29, "HSE06-D3(BJ)": -0.21, "rev-vdW-DF2": -0.28, "RPBE": -0.28, "ωB97M-V on a cluster": -0.29}, "agreement": "The slab's 3 methods with dispersion agree on the sign, and span 0.13 eV, or 38% of r²SCAN+rVV10's value. RPBE, without dispersion, has the same sign as r²SCAN+rVV10.", "zero_point_term_to_add_eV": {"r²SCAN+rVV10": -0.01}}, {"quantity": "desorption energy of what leaves", "definition": "The energy of the products apart less that of the path's end. It includes the surface's relaxation afterwards, and no barrier to it was searched for.", "eV": {"HSE06-D3(BJ)": 0.19, "RPBE": -0.01}, "zero_point_term_to_add_eV": {"r²SCAN+rVV10": -0.03}}], "notes": ["A separate search over sites and conformers found no product of this equation alone that lies more than 0.05 eV below this path's."], "states": {"about": "All of these are r²SCAN+rVV10's, unless a key names another method. An atom's number is its place in the cell, and a bonded neighbour is any atom within about 1.3 times the sum of the covalent radii, which at a saddle can be a mere contact. Energies count from the surface before the step, with any arriving gas far away. An imaginary wavenumber is from DFT's curvature along a direction that the optimiser's model gave, so its size is roughly a lower limit. Stiff vibrations are the harmonic ones above 1300 cm⁻¹, of the atoms around the reacting bonds alone. A slab's gap and edges are those of the whole thin slab at its k-points, surface states and underside included, so they aren't the material's own. Those points omit Γ, so they can overstate even the slab's gap, and serve only to compare states. Where a molecule has no bound empty level, its LUMO is a state of its box. The dipole is the whole cell's, and is positive where its positive end is on top. Bader's charges are left out where their basins were doubtful, and on a slab with covalent bonds between like atoms, where their signs can mislead. Hirshfeld's are on another scale, and are usually several times smaller. ", "in_order": [{"state": "the surface before the step", "is": "a minimum", "lengths_Å": {"Si49–Cl73": 2.06}, "bonded_neighbours_Å": {"Si49": "Cl73 2.06, Si41 2.35, Si48 2.35, Si52 2.42", "Cl73": "Si49 2.06"}, "hirshfeld_charges_e": {"Si49": 0.1, "Cl73": -0.09}, "gap_eV": {"r²SCAN+rVV10": 1.51, "HSE06-D3(BJ)": 1.95}, "band_edges_from_the_vacuum_eV": {"r²SCAN+rVV10": {"highest_filled": -6.21, "lowest_empty": -4.71}, "HSE06-D3(BJ)": {"highest_filled": -6.55, "lowest_empty": -4.6}}, "dipole_e_Å": -0.65}, {"state": "the arriving gas", "is": "a molecule of HF", "lengths_Å": {"F81–H82": 0.92}, "stiff_vibrations_per_cm": [4055], "bonded_neighbours_Å": {"F81": "H82 0.92", "H82": "F81 0.92"}, "hirshfeld_charges_e": {"F81": -0.22, "H82": 0.22}, "homo_lumo_gap_eV": {"r²SCAN+rVV10": 9.72, "HSE06-D3(BJ)": 10.73}}, {"state": "the adsorbed complex", "is": "a minimum off the path, the lowest that was found with the gas whole, which may lie at another site", "lengths_Å": {"F81–H82": 0.93, "H82–Cl80": 2.57, "H82–Cl73": 2.62}, "stiff_vibrations_per_cm": [3940], "bonded_neighbours_Å": {"Cl73": "Si49 2.07", "Cl80": "Si56 2.07", "F81": "H82 0.93", "H82": "F81 0.93"}, "hirshfeld_charges_e": {"Cl73": -0.07, "Cl80": -0.07, "F81": -0.23, "H82": 0.13}, "gap_eV": {"r²SCAN+rVV10": 1.51, "HSE06-D3(BJ)": 1.95}, "dipole_e_Å": -0.9}, {"state": "the path's start", "is": "a minimum", "energy_eV": -0.12, "lengths_Å": {"Si49–F81": 2.82, "Cl73–H82": 2.09, "F81–H82": 0.95, "Si49–Cl73": 2.11}}, {"state": "the saddle", "is": "a saddle", "energy_eV": 0.88, "lengths_Å": {"Si49–F81": 1.89, "Cl73–H82": 1.46, "F81–H82": 1.24, "Si49–Cl73": 2.45}, "angles_deg": {"H82–F81–Si49": 87, "Cl73–Si49–F81": 70, "F81–H82–Cl73": 139, "Si49–Cl73–H82": 63}, "imaginary_wavenumber_per_cm": 572, "stiff_vibrations_per_cm": [1492], "bonded_neighbours_Å": {"Si49": "F81 1.89, Si41 2.35, Si48 2.35, Si52 2.49, Cl73 2.45", "Cl73": "H82 1.46, Si49 2.45", "F81": "H82 1.24, Si49 1.89", "H82": "F81 1.24, Cl73 1.46"}, "hirshfeld_charges_e": {"Si49": 0.14, "Cl73": -0.03, "F81": -0.15, "H82": 0.09}, "gap_eV": {"r²SCAN+rVV10": 1.49, "HSE06-D3(BJ)": 1.94}, "dipole_e_Å": -0.55}, {"state": "the path's end", "is": "a minimum", "energy_eV": -0.34, "lengths_Å": {"Si49–F81": 1.62, "Cl73–H82": 1.28, "F81–H82": 2.12, "Si49–Cl73": 4.7}, "stiff_vibrations_per_cm": [2920], "bonded_neighbours_Å": {"Si49": "F81 1.62, Si41 2.35, Si48 2.35, Si52 2.42", "Cl73": "H82 1.28", "F81": "Si49 1.62", "H82": "Cl73 1.28"}, "hirshfeld_charges_e": {"Si49": 0.18, "Cl73": -0.13, "H82": 0.08}, "gap_eV": {"r²SCAN+rVV10": 1.5, "HSE06-D3(BJ)": 1.95}, "dipole_e_Å": -0.87}, {"state": "the surface after the step", "is": "a minimum", "lengths_Å": {"Si49–F81": 1.6}, "bonded_neighbours_Å": {"Si49": "F81 1.60, Si48 2.35, Si41 2.35, Si52 2.42", "F81": "Si49 1.60"}, "hirshfeld_charges_e": {"Si49": 0.18, "F81": -0.19}, "gap_eV": {"r²SCAN+rVV10": 1.5, "HSE06-D3(BJ)": 1.95}, "band_edges_from_the_vacuum_eV": {"r²SCAN+rVV10": {"highest_filled": -6.27, "lowest_empty": -4.77}, "HSE06-D3(BJ)": {"highest_filled": -6.61, "lowest_empty": -4.66}}, "dipole_e_Å": -0.68}, {"state": "the leaving gas", "is": "a molecule of HCl", "lengths_Å": {"Cl73–H82": 1.28}, "stiff_vibrations_per_cm": [2973], "bonded_neighbours_Å": {"Cl73": "H82 1.28", "H82": "Cl73 1.28"}, "hirshfeld_charges_e": {"Cl73": -0.11, "H82": 0.11}, "homo_lumo_gap_eV": {"r²SCAN+rVV10": 7.8, "HSE06-D3(BJ)": 8.31}}]}, "structures": {"about": "Positions in Å of the reacting groups and the atoms that hold them, with the vacuum along +z. The minima and saddles are r²SCAN+rVV10's. The slab is periodic in its plane, so two bonded atoms may be printed a cell apart.", "the path's start": "Si41 4.15 6.71 13.72; Si48 1.44 4.00 13.73; Si49 3.30 4.85 14.90; Si52 4.99 3.16 14.90; Cl73 2.94 5.21 16.95; F81 1.35 6.85 15.25; H82 1.61 6.59 16.12", "the saddle": "Si41 4.16 6.73 13.69; Si48 1.43 3.99 13.69; Si49 3.13 5.02 14.94; Si52 4.90 3.26 14.93; Cl73 3.18 4.99 17.38; F81 1.88 6.27 15.62; H82 2.24 5.92 16.76", "the path's end": "Si41 4.14 6.73 13.71; Si48 1.42 4.01 13.72; Si49 3.23 4.93 14.91; Si52 4.94 3.21 14.93; Cl73 4.49 5.50 19.41; F81 2.86 5.32 16.44; H82 3.83 5.48 18.31"}, "run_times": ["search for the step's paths with the learned potential PET-MAD and D3(BJ) (82 atoms): 1,765 s on 16 vCPUs (AMD EPYC).", "starts for a second search with the learned potential PET-MAD and D3(BJ) (82 atoms): 264 s on 8 vCPUs (AMD EPYC).", "searches for saddles and their ends with a learned potential, and not DFT (82 atoms): 44 s on one shared H100.", "single points on a second search's paths with the learned potential PET-MAD and D3(BJ) (82 atoms): 53 s on 4 vCPUs (Intel Xeon).", "search for the lowest product with the learned potential PET-MAD and D3(BJ) (82 atoms): 164 s on 16 vCPUs (AMD EPYC).", "first guesses at the step's saddles with the learned potential PET-MAD and D3(BJ) (82 atoms): 292 s on 16 vCPUs (AMD EPYC).", "relaxations with a learned potential, and not DFT (80 atoms): 7 s on one shared H100.", "checks of the proposed structures with the learned potential PET-MAD and D3(BJ) (82 atoms): 18 s on 8 vCPUs (Intel Xeon).", "single points of a molecule or a capped cluster in HSE06-D3(BJ), ωB97M-V, r²SCAN+rVV10, in a triple-zeta basis, in PySCF, 7 runs (2 to 16 atoms): 10 to 128 s each on 8 vCPUs (AMD EPYC).", "CCSD(T) of a molecule or a capped cluster in a triple-zeta basis, with MP2 in a quadruple-zeta one, in PySCF, 7 runs (2 to 16 atoms): 8 to 343 s each on 8 vCPUs (AMD EPYC)."]}